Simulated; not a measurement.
{"compound": "FeSn(C12H26N2)(CO)4", "formula": "C16H26FeN2O4Sn", "g_per_mol": 484.9, "ligands_with_charges_guessed_from_their_bond_lengths": {"C12H26N2": "CC([N-]C(C)(C)C)C(C)[N-]C(C)(C)C, bound by 2 N", "CO": "[C-]#[O+], bound by 1 C"}, "crystal": "The start is a measured structure (at 100 K, Stephen M. Mansell et al., 2011, doi:10.1021/ic101920x; COD 4324603). As it's used here, it's in C2/c and is made of molecules, with 2 C16H26FeN2O4Sn in a primitive cell.", "method": "Plane-wave PAW DFT in VASP 6.6.1, at 520 eV, without spin–orbit coupling. rev-vdW-DF2 relaxed the crystal, with its cell and in its starting symmetry unless a mode at Γ proved clearly unstable, and the free molecule. r²SCAN-D4, r²SCAN+rVV10 and, in all but the dearest crystals, PBE0-D4 are single points on those structures. The compound is taken to stay this crystal and to evaporate whole: melting, other crystal forms, the loss of a ligand and decomposition weren't calculated, so a value doesn't show that it can be sublimed. Each molecule is in a cube that keeps it over 9 Å from its images, with a dipole correction. The crystal's k-mesh is 2×2×2 for its energies, in a primitive cell of 9.9×10.2×11.9 Å. PBE0's exact exchange is cut off at 7 Å in both phases. No larger or smaller molecule was tried in the vapour. Every method shares rev-vdW-DF2's harmonic vibrations. The crystal has no thermal expansion or disorder, which overstates the entropy of sublimation and the pressure. The gas is ideal, with one conformer and any mirror image. Above its melting point the real pressure is the liquid's, which is lower. The vibrations come from finite differences, of 0.007 Å in the gas and 0.007 Å in the crystal, in a cell of 300 atoms at one k-point, with Phonopy and no dipole–dipole correction. Imaginary modes count as real, and none as under 8 cm⁻¹. By our own approximation, each group that can turn has a weak further spring, so that its entropy tends to a free rotor's and doesn't grow without limit.", "known_errors": ["In a check against measurements, rev-vdW-DF2 met our marks for enthalpies and temperatures, but missed our mark for changes between like compounds. They're mostly halides, carbonyls, cyclopentadienyls and β-diketonates, with no amide or alkoxide. Some vibrations, single points and gases' shapes were redone after its first scores.", "On 69 measured crystals the enthalpy's mean error was 13% in rev-vdW-DF2, 13% in r²SCAN-D4, 19% in r²SCAN+rVV10 and 11% in PBE0-D4, with biases of +8%, +3%, +17% and +3%. Part of that is the measurements', as two of one compound differ by 13% on average, in the 39 that have several. In rev-vdW-DF2 the change between 92 like pairs was off by 14 kJ/mol (81% of its mean size), with the right sign in 40 of the 53 changes of 10 kJ/mol or more.", "On 29, the kelvins at which a measured pressure is reached were off by 8%, 12%, 8% and 12%, in that order of methods, and the pressures by a mean 1.0, 1.6, 1.0 and 1.7 powers of ten. For the 16 metal-organics, hypothetical packings included, log10 of the calculated pressure over the measured one averaged +1.2, +1.9, +0.1 and +2.4, and 9 M(acac)3's entropies of sublimation were 12 to 20% too high, which r²SCAN+rVV10's high enthalpies offset.", "Hypothetical packings were off by 24% in 25 enthalpies and 15% in 6 temperatures, in rev-vdW-DF2. The worst temperature, ZrBr4's, was off by -44%.", "A second DFT program, our DFT code, repeated 44 early crystals' static energies on the same structures. It differed by a mean 1.5% in r²SCAN+rVV10, but was always lower in rev-vdW-DF2: by 4 to 7% for compounds with carbon, and by up to 18% for halides.", "In small crystals, 680 eV (six tested) or finer grids (five) moved the static energies by 0.6% at most. Another 3 Å on the least vacuum and the mesh's least repeat (eleven) moved them by up to 0.3%, or 2% in SbI3. A larger cell for the vibrations moved six crystals' entropies by up to 1.6%, and their lowest optical modes by up to 7%, but in 39 whose first cell had forces of over 0.04 eV/Å it moved the entropy by up to 6%, and in 17 of those a low mode by 10 to 58%. ", "For a random 30 early molecules of over 35 atoms, a longer search of the gas's shapes, from another seed, gained at most 0.6 kJ/mol (0.3% of the static energy). "], "spin": {"net_unpaired_electrons": "0", "about": "No other spin of the crystal's own molecule was calculated."}, "sublimation": [{"change": "FeSn(C12H26N2)(CO)4, crystal → FeSn(C12H26N2)(CO)4, gas", "static_energy_kJ_per_mol": {"rev-vdW-DF2": 129.6, "r²SCAN-D4": 120.1, "r²SCAN+rVV10": 139.1, "PBE0-D4": 114.2, "range": "24.9 kJ/mol, 20% of their mean size"}, "enthalpy_at_298_K_kJ_per_mol": {"rev-vdW-DF2": 124.7, "r²SCAN-D4": 115.2, "r²SCAN+rVV10": 134.2, "PBE0-D4": 109.2, "range": "25.0 kJ/mol, 21% of their mean size"}, "entropy_at_298_K_and_1_bar_J_per_mol_K": 258, "zero_point_change_kJ_per_mol": -4.1}], "vapour_pressure_over_the_crystal": {"°C": [25, 75, 125, 175], "log10_Pa": {"r²SCAN-D4": [-1.7, 1.2, 3.3, 5.0], "r²SCAN+rVV10": [-5.0, -1.7, 0.8, 2.8], "PBE0-D4": [-0.7, 4.1, 5.7]}, "K_at_which_it_is_133_Pa_(1_Torr)": {"rev-vdW-DF2": 399, "r²SCAN-D4": 368, "r²SCAN+rVV10": 430, "PBE0-D4": 349, "range": "81 K, 21% of their mean size"}}, "parts_of_the_first_static_energy_kJ_per_mol": {"parting_the_rigid_molecules_in_rev-vdW-DF2": 132.9, "their_relaxing_in_the_gas_in_rev-vdW-DF2": -3.4, "the_D4_term_of_r²SCAN-D4": 80.6, "the_D4_term_of_PBE0-D4": 130.3}, "in_rev-vdW-DF2": {"mean_bonds_Å": {"measured": {"Fe–C": 1.798, "Sn–N": 2.013, "Fe–Sn": 2.468}, "relaxed_crystal": {"Fe–C": 1.774, "Sn–N": 2.035, "Fe–Sn": 2.488}, "gas": {"Fe–C": 1.777, "Sn–N": 2.035, "Fe–Sn": 2.464}}, "crystal": {"density_g_per_cm3": 1.652, "short_contacts_between_molecules_Å": {"C···H": 2.9, "O···H": 2.64, "O···C": 3.3, "Fe···O": 4.3}, "lowest_optical_modes_at_Γ_cm-1": "25 40 42 44 48 50 51 51 54 58 59 64", "space_group": "C2/c", "hall_symbol": "-C 2yc", "cell_Å_and_degrees": [17.718, 9.915, 11.933, 90.0, 111.537, 90.0], "fractional_sites": "Sn 0.5000 0.6060 0.7500; Fe 0.5000 0.8569 0.7500; O 0.8425 0.3517 0.5472; O 0.9183 0.5118 0.8813; N 0.5820 0.4541 0.7768; C 0.9054 0.3499 0.6256; C 0.9516 0.4461 0.8323; C 0.5573 0.2968 0.9226; C 0.7248 0.3776 0.8739; C 0.6918 0.5991 0.7690; C 0.6584 0.3871 0.6481; C 0.5455 0.3243 0.7907; C 0.6628 0.4537 0.7670; H 0.6216 0.3030 0.9812; H 0.5346 0.1958 0.9327; H 0.5235 0.3720 0.9539; H 0.7292 0.4246 0.9599; H 0.7851 0.3817 0.8674; H 0.7083 0.2707 0.8753; H 0.6490 0.6584 0.6943; H 0.7511 0.6007 0.7588; H 0.6995 0.6483 0.8552; H 0.7190 0.3847 0.6418; H 0.6175 0.4447 0.5704; H 0.6364 0.2825 0.6406; H 0.5745 0.2422 0.7582"}, "gas": {"FeSn(C12H26N2)(CO)4": {"search": "The learned potential OrbMol-v2 relaxed 40 shaken starts, with any groups turned, and no other isomer tried. DFT relaxed the shape that it has in the crystal's start, and the potential's lowest. They ended within 0.3 kJ/mol.", "ligand_atoms_at_bonding_distance": "Sn has 2 N; Fe has 4 C", "dipole_D": 6.01, "symmetry_within_0.3_Å": {"symmetry_number": 2, "is_chiral": true}, "lowest_modes_cm-1": "17 24 25 46 53 58 59 66 82 90 93 104", "structure_Å": "Sn 0.197 0.051 -0.024; Fe -2.173 -0.558 0.267; O -1.519 -1.131 3.085; O -4.192 1.411 1.072; O -2.529 0.092 -2.588; O -3.137 -3.293 -0.172; N 1.592 1.174 0.942; N 1.698 -0.329 -1.345; C -1.759 -0.899 1.969; C -3.369 0.655 0.746; C -2.370 -0.160 -1.463; C -2.723 -2.218 0.001; C 3.623 -0.249 1.159; C 2.699 1.872 -1.934; C 2.380 2.204 3.064; C -0.026 2.257 2.425; C 1.611 3.647 1.155; C 2.375 -0.984 -3.648; C 0.499 -2.135 -2.484; C 2.840 -2.505 -1.700; C 2.937 0.896 0.404; C 2.831 0.584 -1.112; C 1.402 2.301 1.877; C 1.859 -1.464 -2.278; H 3.667 -0.048 2.237; H 4.652 -0.399 0.790; H 3.063 -1.187 1.012; H 2.588 1.654 -3.004; H 3.586 2.514 -1.801; H 1.811 2.438 -1.610; H 2.234 1.260 3.610; H 2.203 3.038 3.761; H 3.429 2.263 2.737; H -0.770 2.342 1.617; H -0.192 3.096 3.116; H -0.207 1.321 2.977; H 1.486 4.486 1.857; H 0.875 3.762 0.343; H 2.618 3.724 0.719; H 1.678 -0.256 -4.090; H 2.463 -1.841 -4.333; H 3.369 -0.518 -3.571; H 0.090 -2.516 -1.533; H 0.600 -2.992 -3.166; H -0.225 -1.432 -2.924; H 3.832 -2.068 -1.510; H 2.973 -3.342 -2.404; H 2.453 -2.908 -0.751; H 3.557 1.806 0.499; H 3.769 0.074 -1.398"}}}, "run_times": ["r²SCAN single point on a molecule, to choose its spin, in VASP (50 atoms): 102 s on 16 vCPUs (Intel Xeon).", "rev-vdW-DF2 relaxation of a crystal and its cell in VASP (100 atoms): 3,171 s on 16 vCPUs (Intel Xeon).", "rev-vdW-DF2 force constants of a crystal by finite differences in VASP, 11 runs (300 atoms): 2,801 to 6,633 s each on 32 vCPUs (AMD EPYC, Intel Xeon).", "phonons and free energies from the force constants, in Phonopy (100 atoms): 3 s on 4 vCPUs (Intel Xeon).", "single points on a crystal, up to r²SCAN+rVV10, in VASP (100 atoms): 1,526 s on 16 vCPUs (AMD EPYC).", "single points on a crystal, up to PBE0, in VASP (100 atoms): 26,847 s on 32 vCPUs (AMD EPYC).", "rev-vdW-DF2 single point on a molecule in its crystal's shape, in VASP (50 atoms): 270 s on 16 vCPUs (AMD EPYC).", "a search of a molecule's shapes, with the learned potential OrbMol-v2 (50 atoms): 204 s on 8 vCPUs (Intel Xeon).", "rev-vdW-DF2 relaxation of a molecule in VASP, 2 runs (50 atoms): 2,206 to 2,801 s each on 16 vCPUs (AMD EPYC, Intel Xeon).", "rev-vdW-DF2 force constants of a molecule by finite differences in VASP, 5 runs (50 atoms): 1,836 to 2,521 s each on 16 vCPUs (AMD EPYC, Intel Xeon).", "single points on a molecule, up to r²SCAN+rVV10, in VASP (50 atoms): 892 s on 16 vCPUs (Intel Xeon).", "single points on a molecule, up to PBE0, in VASP (50 atoms): 708 s on 16 vCPUs (Intel Xeon)."]}